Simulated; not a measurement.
{"formula": "Ga(IO3)3", "space_group": "P6_3", "property": "large polarons", "method": {"name": "r²SCAN, by Fröhlich's model and Feynman's solution of it, from the band masses, the Born charges and the vibrations at Γ", "program": "dft", "known_error": "In our tests on six simple semiconductors and halides, the electrons' coupling lay within 20% of the value that follows from measurements in five (listed by Devreese, arXiv:cond-mat/0004497) and was half of it in CuCl (whose measured phonon we took from memory), and holes, edges of d or f bands and compounds of Pb, Bi or Po weren't tested."}, "notes": ["Spin–orbit coupling is left out. Where an edge is made of the levels of I, other than s levels, it can change that carrier's mass severalfold, and the other values change with the mass.", "Masses are in electron masses, at the polar phonons' energy from each band edge, and α is the Fröhlich coupling. The model leaves out short-range forces, which can trap a carrier whatever its α.", "The remaining notes are on the crystal's structure and ground state.", "The gap in r²SCAN is typically 20 to 30% too narrow, by our tests."], "values": {"electron_frohlich_coupling": 1.99, "electron_polaron_binding_meV": 120, "electron_polaron_mass_m_e": 1.3, "hole_frohlich_coupling": null, "hole_polaron_binding_meV": null, "hole_polaron_mass_m_e": null, "mean_longitudinal_polar_phonon_meV": 59}, "structure": {"cell": {"a": 9.128, "c": 5.308}, "sites": [["Ga", "2b", "1/3", "2/3", 0], ["I", "6c", 0.0226, 0.3364, 0.642], ["O", "6c", 0.0482, 0.2207, 0.8928], ["O", "6c", 0.127, 0.5498, 0.7894], ["O", "6c", 0.1915, 0.7128, 0.2283]], "relaxed_in": "r²SCAN", "starting_structure": "a measured one from the Crystallography Open Database"}, "ground_state": {"method": "r²SCAN", "program": "dft", "energy_above_hull_meV_per_atom": 0, "magnetic_order": "none"}, "notes_on_the_results": {"notes": ["ε∞ is 3.84 and ε₀ is 8.09, and 1/ε∞ − 1/ε₀, as a mean over directions, is 0.136. The longitudinal polar modes that screen most lie between 34 and 104 meV. One mean stands for them only roughly.", "Electrons, at Γ: the conductivity mass is 0.90, and α uses ⟨√m⟩² = 0.86. Summed over the polar modes, α is 1.99, and with a mean phonon of 59 meV the length √(ħ/2mω) is 8.7 Å. The polaron is bound by 120 meV, and its mass is 1.3.", "Holes, at M: the conductivity mass is 14, and α uses ⟨√m⟩² = 11. Summed over the polar modes, α is 7.18, and with a mean phonon of 59 meV the length √(ħ/2mω) is 2.4 Å. The polaron is bound by 491 meV, and its mass is 330. With the band's anisotropy, the coupling adds to the polaron's mass, to first order, as α = 8.57 would in a round band. By direction and band, the masses run from about 3.0 to 49 or more, so one mass stands for them only roughly. The polaron's binding and mass are unsure, since so strongly coupled a carrier may well trap itself and hop, which a large polaron's model doesn't describe. The conductivity mass and the polaron's mass are unsure, since they depend on how the band is interpolated and averaged between the calculated directions. None of these numbers for the holes counts as a value, since in some directions their band turns back short of the energy at which its mass is fitted, so that the fitted masses jump from one direction to the next, and since in r²SCAN another valley, or a flat stretch of the band, lies within 0.05 eV of their edge, and the model leaves that out.", "Each band within 0.12 eV of an edge is calculated out to 0.4 Å⁻¹ from it, and interpolated smoothly between the calculated directions. The conductivity mass is from the carriers' mean squared speed in those bands, by Boltzmann's weights. Their kT is set to two fifths of the phonons' energy, so that a parabolic band's current would be carried at that energy.", "For the coupling and the range of masses, a band is taken as a parabola in each direction, which understates α and the polaron's mass where it flattens further out. Where it doesn't reach the phonons' energy, the parabola is fitted where it comes nearest to that, and is rough. In the coupling, a split-off band counts by its Boltzmann factor at 300 K, or is left out if it's over 0.04 eV away and flat in some direction. A polaron's mass is the conductivity mass times the factor that Feynman's whole solution gives for the ellipsoid that best fits its band."]}, "run_times": {"this_property": ["r²SCAN DFPT Γ-point phonons, permittivity and Born charges with their ground state (26 atoms, 45 k-points, further k-points of its own for the field's response): 76 s on 16 vCPUs (AMD EPYC).", "r²SCAN single point with band energies, 4 runs (26 atoms, 45 k-points): from 9 s (bands at 21 k-points) to 27 s (bands at 91 k-points) on 16 vCPUs (AMD EPYC), summing to 66 s.", "Together these used 38 vCPU-minutes."]}}